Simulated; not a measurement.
{"formula": "NiAuSn2", "space_group": "Pmmn", "property": "plasma frequency and Fermi velocity", "method": {"name": "r²SCAN", "program": "The DFT code and BoltzTraP2 26.3.1", "known_error": "In our tests on 28 metals, its plasma frequencies missed the measured ones by 13% in the median and were mostly too high, most of all in the magnets Fe and FeSn, at 1.7 and 2.6 times the measured."}, "notes": ["BoltzTraP2 interpolated the bands from 1452 irreducible k-points. The sums over the Fermi surface are at 300 K, without spin–orbit coupling. The plasma frequency is Drude's, unscreened. All electrons are taken to have one mean free path λ, which isn't calculated. Correlations that make electrons heavier are left out."], "structure": {"origin_choice": 2, "cell": {"a": 3.981, "b": 4.488, "c": 8.971}, "sites": [["Ni", "2a", 0.25, 0.25, 0.1667], ["Au", "2b", 0.25, 0.75, 0.3355], ["Sn", "2b", 0.25, 0.75, 0.0227], ["Sn", "2b", 0.25, 0.75, 0.6403]], "relaxed_in": "r²SCAN", "starting_structure": "a calculated one from the Alexandria database"}, "values": {"plasma_frequency_eV": 5.83, "rms_fermi_velocity_1e5_m_per_s": 7.73, "resistivity_times_mean_free_path_1e-16_ohm_m2": 11.7, "lowest_plasma_frequency_eV": 5.17, "highest_plasma_frequency_eV": 6.19, "resistivity_times_mean_free_path_along_best_axis_1e-16_ohm_m2": 10.6, "resistivity_times_mean_free_path_along_worst_axis_1e-16_ohm_m2": 15.0}, "ground_state": {"method": "r²SCAN", "program": "dft", "energy_above_hull_meV_per_atom": 76, "magnetic_order": "none"}, "notes_on_the_results": {"notes": ["The plasma frequency is 6.19 eV along a, 6.08 along b and 5.17 along c, with a root mean square of 5.83. On their own k-mesh, these sums have 0.44 states per eV and atom at the Fermi level.", "The resistivity times λ is 10.6 × 10⁻¹⁶ Ω m² along b, 10.6 along a and 15.0 along c, with a harmonic mean of 11.7.", "The remaining notes are on the crystal's structure and ground state.", "The crystal lies 76 meV per atom above another structure of this formula, one from the Materials Project in space group P-3m1."]}, "run_times": {"this_property": ["r²SCAN single point with band energies (8 atoms, 252 k-points, bands at 92 k-points): 31 s on 4 vCPUs (Intel Xeon).", "r²SCAN single point with band energies, 7 runs (8 atoms, 252 k-points): from 5 s (bands at 230 k-points) to 26 s (bands at 726 k-points) on 16 vCPUs, summing to 77 s.", "BoltzTraP2, band interpolation and Boltzmann transport, 4 runs (8 atoms): from 6 s (6 bands, 92 irreducible k-points) to 19 s (8 bands, 1,452 irreducible k-points) on 4 vCPUs (AMD EPYC), summing to 46 s.", "Together these used 26 vCPU-minutes."]}}